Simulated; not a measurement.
{"formula": "Ba2Pb(OH)6", "space_group": "R-3", "property": "electric field gradients and quadrupole couplings", "method": {"name": "r²SCAN+rVV10", "program": "dft", "known_error": "In our tests on 74 crystals, 83 quadrupole couplings of various elements lay typically 10% from the measured ones, and within 25% four times in five, though small ones can be far off."}, "notes": ["The gradients are for atoms at rest. Vzz is the tensor's principal value of largest size. A coupling is the size of eQVzz/h, for the isotope's tabulated quadrupole moment Q (Stone, IAEA, INDC(NDS)-0833, 2021).", "Spin–orbit coupling is left out, which can move the gradients at and beside Pb. In our tests it moved some heavy elements' by next to nothing, and Bi's in Bi₂Se₃ by over half.", "We haven't compared a gradient at Pb with measurement, so the known error doesn't cover it.", "Our tests had no ²H. Where water or a CH₃, NH₃ or NH₄ group turns, a measured coupling is an average, and can be far smaller.", "The remaining notes are on the crystal's structure and ground state.", "The gap in r²SCAN+rVV10 is typically 20 to 30% too narrow, by our tests.", "With spin–orbit coupling a gap in r²SCAN+rVV10 is usually too narrow, so it needn't be nearer the real one than the gap without."], "structure": {"cell": {"a": 6.809, "c": 13.508}, "sites": [["Ba", "6c", 0, 0, 0.2797], ["Pb", "3a", 0, 0, 0], ["O", "18f", 0.0211, 0.3963, 0.2424], ["H", "18f", 0.0432, 0.5166, 0.1965]], "relaxed_in": "r²SCAN+rVV10", "starting_structure": "a calculated one, made by putting other elements into a structure from the Materials Project or the Crystallography Open Database and relaxing it with the learned potential PET-OMat"}, "values": {"sites": {"Ba": {"Vzz_1e21_V_per_m2": 8.34, "asymmetry": 0.0, "isotope": "137Ba", "quadrupole_coupling_size_MHz": 47.6, "highest_NQR_line_MHz": 23.8}, "Pb": {"Vzz_1e21_V_per_m2": 7.64, "asymmetry": 0.0}, "O": {"Vzz_1e21_V_per_m2": 10.5, "asymmetry": 0.27, "Vzz_axis": "towards a neighbouring H", "isotope": "17O", "quadrupole_coupling_size_MHz": 6.51, "highest_NQR_line_MHz": 1.92}, "H": {"Vzz_1e21_V_per_m2": 3.74, "asymmetry": 0.02, "isotope": "2H", "quadrupole_coupling_size_MHz": 0.259, "highest_NQR_line_MHz": 0.195}}}, "ground_state": {"method": "r²SCAN+rVV10", "program": "dft", "energy_above_hull_meV_per_atom": 30, "magnetic_order": "none"}, "notes_on_the_results": {"notes": ["By Löwdin's projections, O's p orbital along the axis of Vzz holds 1.50 electrons, and the two across it 1.78 each on average. These counts move charge from anions to cations, so they compare only between sites with like neighbours, and to about 0.03 electron. In our tests such counts followed large changes of a gradient, but not always those of about 10%."]}, "run_times": {"this_property": ["r²SCAN+rVV10 single point with electric field gradients (15 atoms, 256 k-points): 9 s on 16 vCPUs (Intel Xeon).", "r²SCAN+rVV10 single point (15 atoms, 256 k-points): 8 s on 16 vCPUs (Intel Xeon).", "Together these used 4.5 vCPU-minutes."]}}